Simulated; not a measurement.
{"formula": "C2H6CuISe", "space_group": "P2_1/c", "property": "spin–orbit splittings at the band edges", "method": {"name": "r²SCAN with spin–orbit coupling", "program": "dft", "known_error": "In our tests on 11 semiconductors with no atom heavier than tellurium, r²SCAN's split-off energies were typically 5% under the measured ones (in Carrier and Wei, arXiv:cond-mat/0403409), while its gaps are usually too narrow, and its spin splittings have had only one test against measurement (Sakano et al., arXiv:1205.3005)."}, "notes": ["The bands, and so the gap, were made self-consistent with spin–orbit coupling, with no atom moved.", "The crystal has an inversion, which with time reversal keeps every level twofold, so no band's spins are split.", "Coordinates of k are in the reciprocal axes of the conventional cell.", "The remaining notes are on the crystal's structure and ground state.", "r²SCAN binds monovalent Cu in halides too weakly against divalent Cu and the metal, by 0.3 to 0.5 eV for each Cu atom in our tests against measurement. So it makes the real CuCl, CuBr and CuI unstable, and halides with less Cu too stable.", "r²SCAN+rVV10 puts Cu's and Ag's filled d levels too high, so such a compound's gap is typically 0.6 to 1.1 eV too narrow, and can close."], "values": {"r²SCAN_gap_without_the_coupling_eV": 2.77, "r²SCAN_gap_with_the_coupling_eV": 2.74, "valence_top_at": "zone-boundary point k = (0.5, 0, 0)", "conduction_bottom_at": "Γ", "valence_spin_splitting_meV": 0, "valence_spin_splitting_coefficient_α_eV_Å": 0, "conduction_spin_splitting_meV": 0, "conduction_spin_splitting_coefficient_α_eV_Å": 0}, "structure": {"cell": {"a": 7.594, "b": 7.024, "c": 10.885, "beta": 91.45}, "sites": [["Cu", "4e", 0.0037, 0.0457, 0.3814], ["C", "4e", 0.212, 0.6233, 0.381], ["C", "4e", 0.3543, 0.638, 0.6958], ["H", "4e", 0.1003, 0.5787, 0.4345], ["H", "4e", 0.2741, 0.5012, 0.3384], ["H", "4e", 0.3049, 0.7058, 0.4371], ["H", "4e", 0.337, 0.5271, 0.6268], ["H", "4e", 0.4171, 0.7363, 0.1581], ["H", "4e", 0.4266, 0.5834, 0.7761], ["Se", "4e", 0.1208, 0.7095, 0.7514], ["I", "4e", 0.2606, 0.1426, 0.5281]], "relaxed_in": "r²SCAN+rVV10", "starting_structure": "a calculated one from the Materials Project"}, "ground_state": {"method": "r²SCAN+rVV10", "program": "dft", "energy_above_hull_meV_per_atom": 60, "magnetic_order": "none"}, "notes_on_the_results": {"notes": ["Without the coupling, neither edge is a threefold level that lies clear of the other bands, so no split-off energy is given."]}, "run_times": {"this_property": ["r²SCAN single point (44 atoms, 18 k-points): 19 s on 4 vCPUs (AMD EPYC).", "r²SCAN single point (44 atoms, 72 k-points): 14 s on 16 vCPUs (AMD EPYC).", "r²SCAN single point with band energies, 3 runs (44 atoms, 18 k-points): from 9 s (bands at 11 k-points) to 30 s (bands at 69 k-points) on 16 vCPUs (AMD EPYC), summing to 52 s.", "r²SCAN+SOC single point with band energies (44 atoms, 18 k-points, with a search for the band edges over many further k-points): 41 s on 16 vCPUs (AMD EPYC).", "Together these used 30 vCPU-minutes."]}}